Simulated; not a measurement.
{"formula": "CaBiF5", "space_group": "C2/c", "property": "refractive index and optical absorption", "method": {"name": "r²SCAN by independent particles, moved to HSE06's gap, without excitons, local fields, phonons or spin–orbit coupling", "program": "dft", "known_error": "In our tests on 54 crystals with direct gaps over 1.2 eV, it missed the refractive index measured below the gap by 3% on average, while Abbe numbers were about a quarter too high, and absorption near the edge was often only half the measured."}, "notes": ["If p, d or f levels of Bi form a band edge, spin–orbit coupling mixes them, which can brighten a weak or forbidden transition, though not one that parity forbids, and can shrink the spread between polarisations.", "The onsets share the error of HSE06's gap. In our tests on 56 compounds of Tl, Pb or Bi, HSE06 without spin–orbit coupling missed the measured gap by 0.5 eV on average, and was usually too wide.", "Coordinates of k are in the reciprocal axes of the conventional cell.", "The remaining notes are on the crystal's structure and ground state.", "Without spin–orbit coupling, the gap in r²SCAN of a compound of Pb, Bi or Po can be far wider than the real one, as it is in PbTe and Bi₂Te₃.", "With spin–orbit coupling a gap in r²SCAN is usually too narrow, so it needn't be nearer the real one than the gap without."], "caution": "Some of these results are doubtful; see the notes after them.", "values": {"refractive_index_at_long_wavelengths": 1.54, "electronic_permittivity": 2.38, "refractive_index_at_589_nm": 1.56, "refractive_index_at_589_nm_by_polarisation": {"at 8° from c": 1.55, "nearly perpendicular to the bc plane": 1.57, "along b": 1.57}, "birefringence_at_long_wavelengths": 0.026, "birefringence_at_589_nm": 0.024, "abbe_number": 40, "onset_of_direct_absorption_at_1_per_μm_eV": 5.24, "onset_above_band_gap_eV": 0.0, "onset_of_direct_absorption_at_10_per_μm_eV": 5.44, "direct_absorption_at_589_nm_per_μm": 0, "efficiency_of_an_ideal_solar_cell_0.5_μm_thick_by_direct_absorption_percent": 0.0}, "structure": {"cell": {"a": 9.687, "b": 7.099, "c": 8.332, "beta": 114.63}, "sites": [["Ca", "4e", 0, 0.4699, 0.25], ["Bi", "4a", 0, 0, 0], ["F", "4e", 0, 0.1358, 0.25], ["F", "8f", 0.0138, 0.3135, 0.9569], ["F", "8f", 0.2497, 0.4672, 0.3643]], "relaxed_in": "r²SCAN", "starting_structure": "a calculated one from the Alexandria database"}, "ground_state": {"method": "r²SCAN", "program": "dft", "energy_above_hull_meV_per_atom": 137, "magnetic_order": "none"}, "notes_on_the_results": {"notes": ["Every transition is moved up by 0.90 eV, which makes the least direct gap 5.24 eV, as in HSE06. That is also its band gap.", "The transition across r²SCAN's least direct gap, at a point near k = (0, 0.51, 0), is weak: its Kane energy 2|p|²/m is 0.95 eV, as a mean over polarisations. The first transition at that point whose mean Kane energy is 1 eV or more lies 1.49 eV higher.", "Some polarisation reaches 1 per μm at 5.24 eV, and at 6.67 eV all of them do, a spread of 1.43 eV. The first polarisation lies at 3° from c and the last nearly perpendicular to the bc plane, 83° apart.", "Up to 12 eV, the mean ε₂, smoothed by 0.1 eV, has peaks of 0.84 at 5.6 eV, 3.2 at 7.9 eV, 2.1 at 10.1 eV and 1.6 at 11.5 eV.", "Spin–orbit coupling, which is left out, narrows the least direct gap by 0.58 eV, and may move the onsets by as much.", "The remaining notes are on the crystal's structure and ground state.", "Another structure of this formula, one from the Materials Project in space group P2_1/c, lies 99 meV per atom below the crystal."]}, "run_times": {"this_property": ["HSE06 single point with band energies (14 atoms, 18 k-points, bands at 5 k-points): 15 s on 16 vCPUs (AMD EPYC).", "r²SCAN single point with independent-particle optics (14 atoms, 75 k-points, 122 bands, k·p interpolation between the k-points): 58 s on 4 vCPUs (AMD EPYC).", "r²SCAN single point with independent-particle optics (14 atoms, 75 k-points, 1 k-point for the optics, 38 empty bands): 21 s on 4 vCPUs (AMD EPYC).", "Together these used 9.3 vCPU-minutes."]}}